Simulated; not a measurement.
{"formula": "Y3Mg3RhPdCu", "space_group": "P-6", "property": "electric field gradients and quadrupole couplings", "method": {"name": "r²SCAN", "program": "our DFT code", "known_error": "In our tests on 74 crystals, 83 quadrupole couplings of various elements lay typically 10% from the measured ones, and within 25% four times in five, though small ones can be far off."}, "notes": ["The gradients are for atoms at rest. Vzz is the tensor's principal value of largest size. A coupling is the size of eQVzz/h, for the isotope's tabulated quadrupole moment Q (Stone, IAEA, INDC(NDS)-0833, 2021).", "The gradient at Pd is what is left of large parts that cancel. In our repeats of gradients over 0.3 × 10²¹ V/m² that passed our other checks, our DFT code's and VASP's sizes differed by over a quarter at 3 of 36 sites of Pd and 12 of 55 of Pt."], "caution": "Some of these results are doubtful; see the notes after them.", "structure": {"cell": {"a": 7.47, "c": 3.934}, "sites": [["Y", "3j", 0.0762, 0.3222, 0], ["Mg", "3k", 0.4237, 0.3344, 0.5], ["Rh", "1b", 0, 0, 0.5], ["Pd", "1d", "1/3", "2/3", 0.5], ["Cu", "1e", "2/3", "1/3", 0]], "relaxed_in": "r²SCAN", "starting_structure": "a calculated one from the Open Quantum Materials Database"}, "values": {"sites": {"Y": {"Vzz_1e21_V_per_m2": 3.62, "asymmetry": 0.64}, "Mg": {"Vzz_1e21_V_per_m2": -0.37, "asymmetry": 0.44, "isotope": "25Mg", "quadrupole_coupling_size_MHz": 1.78, "highest_NQR_line_MHz": 0.515}, "Rh": {"Vzz_1e21_V_per_m2": 8.9, "asymmetry": 0.0}, "Pd": {"Vzz_1e21_V_per_m2": 6.36, "asymmetry": 0.0, "isotope": "105Pd", "quadrupole_coupling_size_MHz": 101, "highest_NQR_line_MHz": 30.4}, "Cu": {"Vzz_1e21_V_per_m2": 1.0, "asymmetry": 0.0, "Vzz_axis": "along c", "isotope": "63Cu", "quadrupole_coupling_size_MHz": 5.32, "highest_NQR_line_MHz": 2.66}}}, "ground_state": {"method": "r²SCAN", "program": "our DFT code", "energy_above_hull_meV_per_atom": 0, "magnetic_order": "none"}, "notes_on_the_results": {"notes": ["At Cu, a coarser mesh of k-points changes the gradient by 15%.", "By Löwdin's projections, Cu's d orbitals hold 9.81 electrons, and dxy + dx²−y² − (dxz + dyz)/2 − dz² is −0.02, with z along the axis of Vzz. These counts move charge from anions to cations, so they compare only between sites with like neighbours, and to about 0.03 electron. A positive imbalance makes Vzz more positive, but uneven p orbitals, which aren't counted, often outweigh it.", "At Y, Mg, Rh and Pd, a coarser mesh of k-points may change the gradient by up to a quarter, or by 0.04 × 10²¹ V/m² where it is small."]}, "run_times": {"this_property": ["Our DFT code, r²SCAN single point with electric field gradients, 2 runs (9 atoms): 16 s (1,200 k-points) and 22 s (2,541 k-points) on 16 vCPUs (AMD EPYC).", "Our DFT code, r²SCAN single point (9 atoms, 588 k-points): 38 s on 4 vCPUs (AMD EPYC).", "Together these used 13 vCPU-minutes."]}}